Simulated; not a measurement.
{"formula": "Pd6AuAl2", "space_group": "Fmmm", "property": "plasma frequency and Fermi velocity", "method": {"name": "r²SCAN", "program": "The DFT code and BoltzTraP2 26.3.1", "known_error": "In our tests on 28 metals, its plasma frequencies missed the measured ones by 13% in the median and were mostly too high, most of all in the magnets Fe and FeSn, at 1.7 and 2.6 times the measured."}, "notes": ["BoltzTraP2 interpolated the bands from 259 irreducible k-points. The sums over the Fermi surface are at 300 K, without spin–orbit coupling. The plasma frequency is Drude's, unscreened. All electrons are taken to have one mean free path λ, which isn't calculated. Correlations that make electrons heavier are left out."], "structure": {"cell": {"a": 4.153, "b": 10.382, "c": 12.427}, "sites": [["Pd", "8h", 0, 0.3342, 0], ["Pd", "16m", 0, 0.1525, 0.1748], ["Au", "4a", 0, 0, 0], ["Al", "8i", 0, 0, 0.3422]], "relaxed_in": "r²SCAN", "starting_structure": "a calculated one from the Alexandria database"}, "values": {"plasma_frequency_eV": 6.1, "rms_fermi_velocity_1e5_m_per_s": 8.01, "resistivity_times_mean_free_path_1e-16_ohm_m2": 11.2, "lowest_plasma_frequency_eV": 5.74, "highest_plasma_frequency_eV": 6.49, "resistivity_times_mean_free_path_along_best_axis_1e-16_ohm_m2": 10.3, "resistivity_times_mean_free_path_along_worst_axis_1e-16_ohm_m2": 11.8}, "ground_state": {"method": "r²SCAN", "program": "dft", "energy_above_hull_meV_per_atom": 37, "magnetic_order": "none"}, "notes_on_the_results": {"notes": ["The plasma frequency is 6.49 eV along b, 6.05 along c and 5.74 along a, with a root mean square of 6.10. On their own k-mesh, these sums have 0.33 states per eV and atom at the Fermi level.", "The resistivity times λ is 10.3 × 10⁻¹⁶ Ω m² along b, 11.6 along a and 11.8 along c, with a harmonic mean of 11.2."]}, "run_times": {"this_property": ["r²SCAN single point with band energies, 3 runs (9 atoms, 375 k-points): from 6 s (bands at 121 k-points) to 11 s (bands at 320 k-points) on 16 vCPUs (AMD EPYC), summing to 25 s.", "BoltzTraP2, band interpolation and Boltzmann transport, 2 runs (9 atoms, 4 bands): 12 s (121 irreducible k-points) and 14 s (259 irreducible k-points) on 4 vCPUs (AMD EPYC).", "Together these used 8.4 vCPU-minutes."]}}